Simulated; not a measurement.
{"material": "TiC on BeTe(001)", "family": "semiconductors under one contact", "design": {"semiconductor": "BeTe", "face": "(001)", "contact": "TiC"}, "name": "TiC on BeTe(001)", "semiconductor": "BeTe", "semiconductor_face": "(001)", "contact": "TiC", "contact_structure": "rock salt", "contact_space_group": "Fm-3m", "spin": "none, so any magnetic order is left out", "terminating_element": null, "segregated_element": null, "method": "Periodic cells of alternating semiconductor and contact, each with two interfaces and its own orientation of the contact, which takes the strain. The learned potential PET-MAD chose each cell's endings and arrangement. Our DFT code then relaxed all but the semiconductor's middle in r²SCAN (PAW, 480 eV). A barrier joins r²SCAN's Fermi level to the bulk's HSE06 band edges through the electrostatic potential in that middle, with spin–orbit coupling in the valence edge. It and the interface energy are means of the cell's two interfaces. The interface energy is against the bulk semiconductor and the strained contact, whose strain energy is the learned potential's, at the chemical potentials given, which are in the middle of any range that is left free, and against the pure element for any added atoms. That with no reservoir has each cell at the potentials that favour it least, of those that the two crystals allow. A relaxation has settled once its forces are under 0.12 eV/Å and the next step promises under 0.03 eV, or once they are under 0.35 eV/Å and two steps have gained under 0.03 eV.", "check_against_measurements": {"summary": "The calculated electron barriers were compared with 84 published values, for cleanly laid metals and a few silicides on 16 semiconductors, and their difference between two semiconductors under one contact was 0.42 eV off (root mean square), or 0.38 eV without two partly finished cases. Diamond, SiC, GaN and ZnO were then set aside, as their barriers had been 0.6 to 1.2 eV off in separate checks of changing the contact, and on the other eleven it was 0.30 eV off, against 0.58 eV for predicting none, with barriers that were 0.16 eV too low on average, and nearly 0.4 eV on ZnS, ZnTe and CdTe. The difference between two contacts on one III–V crystal was worse than predicting none, and so was that between two nitrides or other such compounds on Si or Ge. On Ge, counting a later comparison, six of the seven contacts that were calculated under 0.35 eV measure 0.49 to 0.60. The ordered alloys, InAs, GaSb, AlSb, AlP, BP, BAs, BeTe, CdSe, the polar faces of CdS, compound contacts on any of these but Si and Ge, hole barriers, interface energies and the effect of changing the face are unchecked.", "properties": {"electron barrier": {"bar": "missed, with an error in a change of 0.42 eV, against a bar of 0.40 and 1.50 for predicting no change, once two partly finished cases are counted", "least_change_taken_as_resolved": "0.45 eV"}}, "failed": {"a barrier's change between two contacts on one III–V crystal": "an error in a change of 0.22 eV, against a bar of 0.40 and 0.17 for predicting no change", "a barrier's change between two nitrides or other such compounds on Si or Ge": "an error in a change of 0.36 eV, against a bar of 0.40 and 0.26 for predicting no change"}}, "notes": ["every interface is clean and at 0 K; the search lets the outer 3 to 4 Å of each crystal mix, which for a reactive metal can take up most or all of the contact, as that may be only 11 Å thick", "the search is short and can miss the lowest arrangement, and the barriers have no image lowering or band bending", "the k-mesh is shifted to leave out the zone's centre, so states at a band's very edge aren't sampled; a negative barrier means that the Fermi level lies in the band, and its size is rough", "VASP supplied the band edges' small steps from the k-mesh to the true extrema, and the spin–orbit shift"], "caution": "Some of these results are doubtful; see the notes after them.", "electron_barrier_eV": 1.24, "hole_barrier_eV": 1.17, "hse06_band_gap_eV": 2.41, "interface_energy_J_per_m2": 0.67, "interface_energy_with_no_reservoir_J_per_m2": 1.96, "values_are": "means over the cells", "cells_without_a_result": 0, "barrier_standard_error_eV": 0.37, "barrier_standard_error_is": "from these cells' scatter", "chemical_potentials_against_the_elements_eV": {"Be": -0.47, "Te": -0.47, "Ti": -1.04, "C": -1.04}, "cells": [{"contact_face": "(111)", "contact_strains_percent": [2.8, -4.0], "area_angstrom2": 96.1, "formula": "C60Be48Te56Ti72", "electron_barrier_eV": 0.87, "hole_barrier_eV": 1.54, "interface_energy_J_per_m2": 0.98, "rough_electron_barriers_at_the_semiconductors_upper_and_lower_faces_from_the_field_in_its_middle_eV": [1.05, 0.69], "k_mesh": [4, 4, 1], "largest_force_eV_per_angstrom": 0.11, "relaxation_settled": true, "thickest_mixed_layer_angstrom": 0.0, "contact_atoms": 132, "contact_atoms_over_3.6_angstrom_from_the_semiconductors": 96, "structure_from_the_learned_potential": {"lattice_angstrom": [[4.002, 8.005, 0.0], [-8.005, 8.005, 0.0], [2.92, 0.446, 40.034]], "species": ["Ti", "Ti", "Ti", "Ti", "Ti", "Ti", "Ti", "Ti", "Ti", "Ti", "Ti", "Ti", "C", "C", "C", "C", "C", "C", "C", "C", "C", "C", "C", "C", "Ti", "Ti", "Ti", "Ti", "Ti", "Ti", "Ti", "Ti", "Ti", "Ti", "Ti", "Ti", "Te", "Te", "Te", "Te", "Te", "Te", "Te", "Be", "Be", "Be", "Be", "Be", "Be", "Te", "Te", "Te", "Te", "Te", "Te", "Be", "Be", "Be", "Be", "Be", "Be", "Te", "Te", "Te", "Te", "Te", "Te", "Be", "Be", "Be", "Be", "Be", "Be", "Te", "Te", "Te", "Te", "Te", "Te", "Be", "Be", "Be", "Be", "Be", "Be", "Te", "Te", "Te", "Te", "Te", "Te", "Be", "Be", "Be", "Be", "Be", "Be", "Te", "Te", "Te", "Te", "Te", "Te", "Be", "Be", "Be", "Be", "Be", "Be", "Te", "Te", "Te", "Te", "Te", "Te", "Be", "Be", "Be", "Be", "Be", "Be", "Te", "Te", "Te", "Te", "Te", "Te", "Be", "Be", "Be", "Be", "Be", "Be", "Te", "Te", "Te", "Te", "Te", "Te", "Te", "Ti", "Ti", "Ti", "Ti", "Ti", "Ti", "Ti", "Ti", "Ti", "Ti", "Ti", "Ti", "C", "C", "C", "C", "C", "C", "C", "C", "C", "C", "C", "C", "Ti", "Ti", "Ti", "Ti", "Ti", "Ti", "Ti", "Ti", "Ti", "Ti", "Ti", "Ti", "C", "C", "C", "C", "C", "C", "C", "C", "C", "C", "C", "C", "Ti", "Ti", "Ti", "Ti", "Ti", "Ti", "Ti", "Ti", "Ti", "Ti", "Ti", "Ti", "C", "C", "C", "C", "C", "C", "C", "C", "C", "C", "C", "C", "Ti", "Ti", "Ti", "Ti", "Ti", "Ti", "Ti", "Ti", "Ti", "Ti", "Ti", "Ti", "C", "C", "C", "C", "C", "C", "C", "C", "C", "C", "C", "C"], "cartesian_positions_angstrom": [[-3.467, 4.368, -16.322], [-0.463, 4.364, -16.313], [0.871, 7.04, -16.306], [-4.131, 15.036, -16.301], [-2.128, 7.048, -16.303], [-5.132, 7.044, -16.294], [2.197, 9.702, -16.294], [-2.474, 12.38, -16.292], [-5.467, 12.372, -16.289], [-0.802, 9.708, -16.283], [-6.789, 9.702, -16.281], [-3.802, 9.714, -16.263], [-2.005, 5.226, -15.008], [-4.027, 13.258, -14.979], [-5.02, 5.263, -14.962], [2.302, 7.926, -14.942], [0.639, 10.604, -14.935], [0.982, 5.236, -14.937], [-0.36, 2.575, -14.925], [-3.681, 7.942, -14.9], [-6.697, 7.929, -14.892], [-0.702, 7.947, -14.894], [-2.357, 10.616, -14.857], [-5.368, 10.596, -14.846], [-3.534, 6.135, -13.92], [-0.552, 6.15, -13.92], [-0.242, 0.803, -13.9], [-0.853, 11.527, -13.892], [2.446, 6.159, -13.891], [-1.905, 3.511, -13.88], [-2.569, 14.151, -13.886], [1.07, 3.48, -13.87], [0.77, 8.807, -13.847], [-2.245, 8.864, -13.836], [-3.913, 11.555, -13.813], [-5.2, 8.777, -13.805], [-1.96, 5.269, -11.8], [0.894, 6.976, -11.774], [-4.965, 6.754, -11.76], [-4.062, 13.525, -11.527], [-3.912, 10.002, -11.487], [-0.082, 10.313, -11.476], [0.099, 2.069, -11.441], [-1.976, 2.073, -10.004], [-1.981, 9.969, -9.993], [-5.959, 9.992, -9.967], [2.133, 6.063, -9.903], [-2.219, 14.013, -9.865], [-1.985, 5.881, -9.583], [1.981, 4.016, -8.573], [-1.987, 7.992, -8.555], [-1.995, 11.982, -8.552], [2.069, 8.072, -8.528], [-6.052, 8.028, -8.496], [-1.998, 3.9, -8.371], [-4.014, 12.021, -7.114], [0.04, 8.002, -7.101], [-4.025, 7.995, -7.09], [0.004, 0.046, -7.027], [-0.045, 11.986, -7.026], [0.049, 3.99, -7.025], [0.015, 2.012, -5.632], [0.012, 6.016, -5.687], [-0.014, 9.979, -5.669], [-4.005, 6.004, -5.679], [-4.004, 10.01, -5.706], [-4.004, 14.01, -5.689], [-2.001, 14.008, -4.245], [-6.004, 10.006, -4.245], [2.001, 6.004, -4.245], [-2.001, 2.001, -4.245], [-2.001, 6.004, -4.245], [-2.001, 10.006, -4.245], [-6.004, 8.005, -2.83], [-6.004, 12.007, -2.83], [2.001, 8.005, -2.83], [-2.001, 4.002, -2.83], [-2.001, 8.005, -2.83], [-2.001, 12.007, -2.83], [-4.002, 4.002, -1.415], [-4.002, 8.005, -1.415], [-4.002, 12.007, -1.415], [0.0, 0.0, -1.415], [0.0, 4.002, -1.415], [0.0, 8.005, -1.415], [-4.002, 6.004, 0.0], [-4.002, 10.006, 0.0], [-4.002, 14.008, 0.0], [0.0, 2.001, 0.0], [0.0, 6.004, 0.0], [0.0, 10.006, 0.0], [-2.001, 2.001, 1.415], [-2.001, 6.004, 1.415], [-2.001, 10.006, 1.415], [-6.004, 6.004, 1.415], [-6.004, 10.006, 1.415], [2.001, 6.004, 1.415], [-2.001, 4.002, 2.83], [-2.001, 8.005, 2.83], [-2.001, 12.007, 2.83], [-6.004, 8.005, 2.83], [-6.004, 12.007, 2.83], [2.001, 8.005, 2.83], [0.0, 0.0, 4.245], [0.0, 4.002, 4.245], [0.0, 8.005, 4.245], [-4.002, 4.002, 4.245], [-4.002, 8.005, 4.245], [-4.002, 12.007, 4.245], [0.029, 2.013, 5.654], [-0.019, 5.998, 5.687], [-0.001, 9.989, 5.636], [-3.984, 6.004, 5.681], [-3.997, 10.008, 5.683], [-4.042, 14.009, 5.683], [2.008, 9.99, 6.989], [-6.012, 6.024, 7.028], [-1.972, 9.99, 7.057], [-5.998, 10.029, 7.094], [1.943, 5.998, 7.114], [-1.988, 6.001, 7.126], [-2.002, 12.022, 8.418], [2.034, 8.048, 8.459], [-5.96, 8.006, 8.489], [-2.064, 3.92, 8.486], [-1.984, 8.036, 8.578], [1.952, 3.983, 8.614], [-3.929, 15.727, 9.857], [-3.946, 11.937, 9.866], [-0.094, 3.514, 9.869], [-4.077, 4.222, 9.889], [0.02, 8.386, 9.893], [-4.013, 8.132, 9.965], [-3.52, 13.783, 11.326], [-0.507, 10.4, 11.438], [-3.871, 6.23, 11.438], [-4.172, 10.09, 11.495], [0.032, 1.459, 11.528], [1.0, 7.272, 11.739], [-0.817, 4.641, 11.813], [-2.481, 10.944, 13.719], [-0.775, 8.33, 13.774], [-3.862, 8.294, 13.775], [-5.223, 5.673, 13.796], [-2.223, 5.657, 13.823], [-5.527, 10.964, 13.824], [2.206, 8.358, 13.848], [-6.909, 8.338, 13.863], [0.772, 5.665, 13.869], [0.528, 11.024, 13.871], [-0.525, 2.987, 13.896], [-4.229, 13.682, 13.894], [-2.39, 9.215, 14.792], [-4.045, 11.872, 14.812], [-1.049, 11.893, 14.829], [-5.392, 9.209, 14.842], [0.634, 9.236, 14.863], [-0.742, 6.572, 14.874], [-2.746, 14.557, 14.879], [0.954, 3.876, 14.903], [-3.767, 6.556, 14.894], [2.264, 6.582, 14.91], [-2.047, 3.914, 14.944], [-0.357, 1.211, 14.975], [-2.289, 7.456, 16.212], [-3.944, 10.11, 16.212], [-0.957, 10.113, 16.227], [-2.616, 12.763, 16.233], [-5.283, 7.44, 16.237], [-3.627, 4.787, 16.246], [0.713, 7.455, 16.257], [2.375, 4.775, 16.269], [-6.943, 10.115, 16.274], [-0.622, 4.787, 16.276], [-1.947, 2.114, 16.28], [-4.288, 15.454, 16.284], [-0.828, 8.35, 17.453], [0.849, 5.68, 17.474], [-5.477, 11.01, 17.463], [-3.822, 8.346, 17.448], [-2.161, 5.684, 17.463], [-0.485, 3.009, 17.482], [-6.819, 8.341, 17.478], [-5.164, 5.673, 17.459], [0.502, 11.01, 17.466], [2.176, 8.343, 17.48], [-4.152, 13.67, 17.468], [-2.489, 11.006, 17.442], [-3.705, 6.573, 18.732], [-2.044, 3.905, 18.745], [-0.369, 1.234, 18.753], [-2.7, 14.571, 18.739], [-1.037, 11.904, 18.734], [0.624, 9.242, 18.742], [2.301, 6.569, 18.748], [-4.033, 11.904, 18.736], [-2.371, 9.238, 18.729], [-0.707, 6.576, 18.738], [0.966, 3.903, 18.749], [-5.365, 9.237, 18.736], [-2.25, 7.466, 19.992], [-0.584, 4.797, 19.995], [-6.915, 10.13, 19.998], [-5.248, 7.463, 19.996], [-3.586, 4.796, 19.994], [-1.92, 2.127, 19.999], [-4.248, 15.468, 20.001], [-2.58, 12.797, 19.995], [-0.919, 10.132, 19.995], [0.75, 7.466, 19.997], [-5.58, 12.798, 19.996], [-3.912, 10.13, 19.992], [-5.126, 5.692, 21.248], [0.538, 11.029, 21.256], [2.208, 8.362, 21.251], [-4.124, 13.696, 21.249], [-2.458, 11.028, 21.253], [-0.793, 8.365, 21.252], [0.876, 5.696, 21.245], [-5.456, 11.024, 21.25], [-3.791, 8.364, 21.25], [-2.128, 5.695, 21.247], [-0.461, 3.023, 21.25], [-6.791, 8.361, 21.251], [-3.673, 6.586, 22.522], [-2.015, 3.911, 22.521], [-0.347, 1.248, 22.529], [-2.675, 14.587, 22.524], [-1.01, 11.915, 22.534], [0.653, 9.259, 22.536], [2.329, 6.585, 22.518], [-4.005, 11.911, 22.524], [-2.338, 9.258, 22.539], [-0.674, 6.59, 22.52], [0.995, 3.91, 22.515], [-5.338, 9.254, 22.529]]}, "structure_relaxed_in_r2scan": {"lattice_angstrom": [[4.002, 8.005, 0.0], [-8.005, 8.005, 0.0], [2.91, 0.455, 39.964]], "species": ["Ti", "Ti", "Ti", "Ti", "Ti", "Ti", "Ti", "Ti", "Ti", "Ti", "Ti", "Ti", "C", "C", "C", "C", "C", "C", "C", "C", "C", "C", "C", "C", "Ti", "Ti", "Ti", "Ti", "Ti", "Ti", "Ti", "Ti", "Ti", "Ti", "Ti", "Ti", "Te", "Te", "Te", "Te", "Te", "Te", "Te", "Be", "Be", "Be", "Be", "Be", "Be", "Te", "Te", "Te", "Te", "Te", "Te", "Be", "Be", "Be", "Be", "Be", "Be", "Te", "Te", "Te", "Te", "Te", "Te", "Be", "Be", "Be", "Be", "Be", "Be", "Te", "Te", "Te", "Te", "Te", "Te", "Be", "Be", "Be", "Be", "Be", "Be", "Te", "Te", "Te", "Te", "Te", "Te", "Be", "Be", "Be", "Be", "Be", "Be", "Te", "Te", "Te", "Te", "Te", "Te", "Be", "Be", "Be", "Be", "Be", "Be", "Te", "Te", "Te", "Te", "Te", "Te", "Be", "Be", "Be", "Be", "Be", "Be", "Te", "Te", "Te", "Te", "Te", "Te", "Be", "Be", "Be", "Be", "Be", "Be", "Te", "Te", "Te", "Te", "Te", "Te", "Te", "Ti", "Ti", "Ti", "Ti", "Ti", "Ti", "Ti", "Ti", "Ti", "Ti", "Ti", "Ti", "C", "C", "C", "C", "C", "C", "C", "C", "C", "C", "C", "C", "Ti", "Ti", "Ti", "Ti", "Ti", "Ti", "Ti", "Ti", "Ti", "Ti", "Ti", "Ti", "C", "C", "C", "C", "C", "C", "C", "C", "C", "C", "C", "C", "Ti", "Ti", "Ti", "Ti", "Ti", "Ti", "Ti", "Ti", "Ti", "Ti", "Ti", "Ti", "C", "C", "C", "C", "C", "C", "C", "C", "C", "C", "C", "C", "Ti", "Ti", "Ti", "Ti", "Ti", "Ti", "Ti", "Ti", "Ti", "Ti", "Ti", "Ti", "C", "C", "C", "C", "C", "C", "C", "C", "C", "C", "C", "C"], "cartesian_positions_angstrom": [[-3.452, 4.354, -16.311], [-0.465, 4.363, -16.305], [0.876, 7.028, -16.291], [-4.122, 15.028, -16.302], [-2.12, 7.028, -16.304], [-5.111, 7.022, -16.284], [2.204, 9.69, -16.285], [-2.464, 12.381, -16.299], [-5.454, 12.364, -16.301], [-0.783, 9.692, -16.29], [-6.784, 9.692, -16.294], [-3.798, 9.692, -16.274], [-2.003, 5.204, -14.988], [-4.023, 13.254, -14.94], [-5.012, 5.255, -14.971], [2.316, 7.915, -14.925], [0.636, 10.604, -14.914], [0.99, 5.234, -14.94], [-0.328, 2.572, -14.932], [-3.68, 7.938, -14.897], [-6.691, 7.915, -14.879], [-0.686, 7.938, -14.887], [-2.352, 10.586, -14.835], [-5.365, 10.599, -14.859], [-3.506, 6.118, -13.917], [-0.562, 6.13, -13.916], [-0.23, 0.821, -13.891], [-0.859, 11.533, -13.886], [2.441, 6.156, -13.886], [-1.874, 3.46, -13.831], [-2.539, 14.136, -13.882], [1.094, 3.48, -13.878], [0.773, 8.82, -13.844], [-2.239, 8.841, -13.838], [-3.912, 11.531, -13.816], [-5.196, 8.791, -13.82], [-1.983, 5.258, -11.792], [0.867, 6.949, -11.783], [-4.951, 6.775, -11.777], [-4.059, 13.543, -11.489], [-3.938, 10.026, -11.46], [-0.07, 10.318, -11.451], [0.039, 2.07, -11.424], [-1.988, 2.091, -10.019], [-1.988, 9.979, -10.028], [-5.984, 10.014, -10.009], [2.138, 6.064, -9.925], [-2.223, 14.02, -9.9], [-1.997, 5.894, -9.586], [1.97, 4.024, -8.555], [-1.994, 8.008, -8.534], [-1.996, 11.992, -8.543], [2.056, 8.069, -8.515], [-6.059, 8.035, -8.497], [-2.006, 3.912, -8.344], [-4.016, 12.025, -7.127], [0.035, 7.998, -7.105], [-4.032, 7.997, -7.098], [-0.002, 0.043, -7.044], [-0.053, 11.992, -7.032], [0.043, 3.994, -7.029], [0.012, 2.01, -5.622], [0.009, 6.014, -5.664], [-0.013, 9.984, -5.654], [-4.011, 6.009, -5.662], [-4.007, 10.014, -5.691], [-4.005, 14.013, -5.673], [-2.001, 14.008, -4.245], [-6.004, 10.006, -4.245], [2.001, 6.004, -4.245], [-2.001, 2.001, -4.245], [-2.001, 6.004, -4.245], [-2.001, 10.006, -4.245], [-6.004, 8.005, -2.83], [-6.004, 12.007, -2.83], [2.001, 8.005, -2.83], [-2.001, 4.002, -2.83], [-2.001, 8.005, -2.83], [-2.001, 12.007, -2.83], [-4.002, 4.002, -1.415], [-4.002, 8.005, -1.415], [-4.002, 12.007, -1.415], [0.0, 0.0, -1.415], [0.0, 4.002, -1.415], [0.0, 8.005, -1.415], [-4.002, 6.004, 0.0], [-4.002, 10.006, 0.0], [-4.002, 14.008, 0.0], [0.0, 2.001, 0.0], [0.0, 6.004, 0.0], [0.0, 10.006, 0.0], [-2.001, 2.001, 1.415], [-2.001, 6.004, 1.415], [-2.001, 10.006, 1.415], [-6.004, 6.004, 1.415], [-6.004, 10.006, 1.415], [2.001, 6.004, 1.415], [-2.001, 4.002, 2.83], [-2.001, 8.005, 2.83], [-2.001, 12.007, 2.83], [-6.004, 8.005, 2.83], [-6.004, 12.007, 2.83], [2.001, 8.005, 2.83], [0.0, 0.0, 4.245], [0.0, 4.002, 4.245], [0.0, 8.005, 4.245], [-4.002, 4.002, 4.245], [-4.002, 8.005, 4.245], [-4.002, 12.007, 4.245], [0.03, 2.012, 5.641], [-0.019, 5.999, 5.673], [0.0, 9.99, 5.622], [-3.981, 6.005, 5.669], [-3.997, 10.009, 5.667], [-4.039, 14.011, 5.675], [2.011, 9.989, 6.99], [-6.008, 6.027, 7.04], [-1.972, 9.99, 7.06], [-5.995, 10.026, 7.106], [1.938, 5.989, 7.126], [-1.983, 6.004, 7.14], [-2.007, 12.019, 8.402], [2.02, 8.049, 8.438], [-5.955, 8.01, 8.485], [-2.048, 3.917, 8.47], [-1.985, 8.042, 8.576], [1.951, 3.976, 8.618], [-3.931, 15.712, 9.861], [-3.93, 11.933, 9.907], [-0.104, 3.47, 9.91], [-4.069, 4.228, 9.887], [0.018, 8.438, 9.913], [-4.012, 8.11, 10.013], [-3.568, 13.8, 11.304], [-0.493, 10.42, 11.417], [-3.868, 6.182, 11.418], [-4.21, 10.077, 11.505], [-0.052, 1.423, 11.514], [0.96, 7.281, 11.752], [-0.795, 4.633, 11.85], [-2.495, 10.943, 13.764], [-0.806, 8.314, 13.822], [-3.855, 8.281, 13.806], [-5.221, 5.677, 13.81], [-2.246, 5.68, 13.842], [-5.521, 11.004, 13.849], [2.216, 8.349, 13.854], [-6.885, 8.324, 13.863], [0.8, 5.662, 13.888], [0.535, 11.023, 13.88], [-0.528, 2.983, 13.916], [-4.235, 13.686, 13.904], [-2.388, 9.231, 14.831], [-4.045, 11.881, 14.844], [-1.038, 11.894, 14.828], [-5.377, 9.228, 14.849], [0.627, 9.23, 14.863], [-0.724, 6.561, 14.896], [-2.738, 14.562, 14.899], [0.948, 3.874, 14.923], [-3.763, 6.572, 14.919], [2.275, 6.583, 14.938], [-2.042, 3.916, 14.957], [-0.342, 1.209, 14.967], [-2.283, 7.455, 16.262], [-3.929, 10.105, 16.243], [-0.948, 10.116, 16.263], [-2.616, 12.777, 16.256], [-5.271, 7.434, 16.273], [-3.623, 4.792, 16.271], [0.721, 7.452, 16.279], [2.375, 4.784, 16.303], [-6.946, 10.12, 16.301], [-0.627, 4.794, 16.292], [-1.937, 2.126, 16.311], [-4.287, 15.462, 16.298], [-0.825, 8.356, 17.451], [0.852, 5.68, 17.47], [-5.476, 11.014, 17.456], [-3.82, 8.348, 17.451], [-2.16, 5.684, 17.463], [-0.485, 3.01, 17.482], [-6.816, 8.346, 17.468], [-5.163, 5.675, 17.456], [0.508, 11.011, 17.461], [2.18, 8.349, 17.47], [-4.149, 13.673, 17.462], [-2.483, 11.009, 17.438], [-3.704, 6.573, 18.734], [-2.044, 3.906, 18.746], [-0.371, 1.236, 18.755], [-2.702, 14.576, 18.736], [-1.038, 11.907, 18.73], [0.625, 9.241, 18.74], [2.296, 6.572, 18.746], [-4.033, 11.904, 18.732], [-2.371, 9.238, 18.732], [-0.707, 6.574, 18.736], [0.964, 3.904, 18.748], [-5.366, 9.239, 18.734], [-2.249, 7.469, 19.973], [-0.582, 4.797, 19.976], [-6.915, 10.132, 19.977], [-5.248, 7.465, 19.975], [-3.586, 4.797, 19.974], [-1.919, 2.13, 19.979], [-4.248, 15.47, 19.977], [-2.58, 12.8, 19.974], [-0.917, 10.134, 19.976], [0.752, 7.467, 19.975], [-5.58, 12.802, 19.977], [-3.912, 10.135, 19.97], [-5.124, 5.694, 21.202], [0.538, 11.026, 21.221], [2.209, 8.36, 21.216], [-4.124, 13.696, 21.211], [-2.455, 11.028, 21.208], [-0.792, 8.36, 21.214], [0.876, 5.693, 21.205], [-5.459, 11.025, 21.212], [-3.789, 8.359, 21.215], [-2.126, 5.694, 21.21], [-0.461, 3.021, 21.214], [-6.793, 8.361, 21.216], [-3.675, 6.587, 22.484], [-2.017, 3.912, 22.489], [-0.347, 1.253, 22.49], [-2.676, 14.589, 22.489], [-1.011, 11.919, 22.5], [0.655, 9.258, 22.497], [2.329, 6.59, 22.478], [-4.006, 11.912, 22.486], [-2.34, 9.261, 22.501], [-0.673, 6.591, 22.478], [0.994, 3.911, 22.48], [-5.34, 9.254, 22.49]]}}, {"contact_face": "(111)", "contact_strains_percent": [6.8, 2.8], "area_angstrom2": 80.1, "formula": "C45Be39Te45Ti54", "electron_barrier_eV": 1.62, "hole_barrier_eV": 0.79, "interface_energy_J_per_m2": 0.36, "rough_electron_barriers_at_the_semiconductors_upper_and_lower_faces_from_the_field_in_its_middle_eV": [2.32, 0.92], "k_mesh": [6, 2, 1], "largest_force_eV_per_angstrom": 0.103, "relaxation_settled": true, "thickest_mixed_layer_angstrom": 0.0, "contact_atoms": 99, "contact_atoms_over_3.6_angstrom_from_the_semiconductors": 71, "structure_from_the_learned_potential": {"lattice_angstrom": [[4.002, 4.002, 0.0], [-12.007, 8.005, 0.0], [-0.524, 1.429, 39.009]], "species": ["Ti", "Ti", "Ti", "Ti", "Ti", "Ti", "Ti", "Ti", "Ti", "C", "C", "C", "C", "C", "C", "C", "C", "C", "Ti", "Ti", "Ti", "Ti", "Ti", "Ti", "Ti", "Ti", "Ti", "Te", "Te", "Te", "Te", "Te", "Be", "Be", "Be", "Be", "Be", "Te", "Te", "Te", "Te", "Te", "Be", "Be", "Be", "Be", "Be", "Te", "Te", "Te", "Te", "Te", "Be", "Be", "Be", "Be", "Be", "Te", "Te", "Te", "Te", "Te", "Be", "Be", "Be", "Be", "Be", "Te", "Te", "Te", "Te", "Te", "Be", "Be", "Be", "Be", "Be", "Te", "Te", "Te", "Te", "Te", "Be", "Be", "Be", "Be", "Be", "Te", "Te", "Te", "Te", "Te", "Be", "Be", "Be", "Be", "Be", "Te", "Te", "Te", "Te", "Te", "Be", "Be", "Be", "Be", "Te", "Te", "Te", "Te", "Te", "Ti", "Ti", "Ti", "Ti", "Ti", "Ti", "Ti", "Ti", "Ti", "C", "C", "C", "C", "C", "C", "C", "C", "C", "Ti", "Ti", "Ti", "Ti", "Ti", "Ti", "Ti", "Ti", "Ti", "C", "C", "C", "C", "C", "C", "C", "C", "C", "Ti", "Ti", "Ti", "Ti", "Ti", "Ti", "Ti", "Ti", "Ti", "C", "C", "C", "C", "C", "C", "C", "C", "C", "Ti", "Ti", "Ti", "Ti", "Ti", "Ti", "Ti", "Ti", "Ti", "C", "C", "C", "C", "C", "C", "C", "C", "C"], "cartesian_positions_angstrom": [[-2.847, 4.374, -15.993], [-7.291, 8.832, -15.99], [0.265, 5.272, -15.989], [-5.067, 6.606, -15.989], [-1.975, 7.483, -15.99], [-8.192, 5.708, -15.984], [2.482, 3.049, -15.977], [-10.424, 7.918, -15.98], [-0.618, 2.152, -15.97], [-7.745, 10.58, -14.66], [-3.312, 6.154, -14.645], [-4.186, 3.022, -14.642], [-8.652, 7.474, -14.604], [1.131, 1.707, -14.582], [-6.412, 5.244, -14.574], [-1.092, 3.937, -14.563], [-5.528, 8.371, -14.541], [2.051, 4.802, -14.534], [-9.065, 9.28, -13.708], [-4.594, 4.814, -13.699], [-1.526, 5.739, -13.677], [-6.903, 7.012, -13.672], [-2.433, 2.571, -13.647], [-5.979, 10.154, -13.62], [0.649, 3.505, -13.601], [-0.151, 0.327, -13.601], [-3.763, 7.923, -13.591], [-8.01, 5.886, -11.366], [0.064, 5.814, -11.364], [-7.992, 10.176, -11.34], [-0.041, 1.986, -11.319], [-4.016, 6.069, -11.317], [-1.992, 5.983, -9.918], [-5.999, 10.018, -9.9], [1.995, 2.017, -9.88], [-6.0, 6.014, -9.863], [-1.991, 1.992, -9.846], [-1.982, 7.989, -8.522], [-9.984, 8.013, -8.512], [-2.01, 4.004, -8.501], [-6.018, 8.018, -8.507], [2.005, 3.994, -8.473], [-3.998, 8.002, -7.084], [-11.992, 8.003, -7.064], [-4.007, 4.005, -7.061], [-8.002, 8.01, -7.058], [-0.006, 4.001, -7.058], [0.001, 1.998, -5.671], [-8.002, 5.999, -5.68], [-8.0, 10.006, -5.668], [-0.001, 6.004, -5.671], [-4.004, 6.006, -5.676], [-6.004, 10.006, -4.245], [-2.001, 6.004, -4.245], [-6.004, 6.004, -4.245], [2.001, 2.001, -4.245], [-2.001, 2.001, -4.245], [-10.006, 8.005, -2.83], [-2.001, 8.005, -2.83], [-6.004, 8.005, -2.83], [2.001, 4.002, -2.83], [-2.001, 4.002, -2.83], [-4.002, 8.005, -1.415], [0.0, 4.002, -1.415], [-4.002, 4.002, -1.415], [-8.005, 8.005, -1.415], [4.002, 4.002, -1.415], [-8.005, 6.004, 0.0], [0.0, 6.004, 0.0], [-4.002, 6.004, 0.0], [-8.005, 10.006, 0.0], [0.0, 2.001, 0.0], [-2.001, 6.004, 1.415], [2.001, 2.001, 1.415], [-2.001, 2.001, 1.415], [-6.004, 6.004, 1.415], [-6.004, 10.006, 1.415], [-2.001, 8.005, 2.83], [2.001, 4.002, 2.83], [-2.001, 4.002, 2.83], [-6.004, 8.005, 2.83], [-10.006, 8.005, 2.83], [0.0, 4.002, 4.245], [-8.005, 8.005, 4.245], [4.002, 4.002, 4.245], [-4.002, 4.002, 4.245], [-4.002, 8.005, 4.245], [-0.003, 6.006, 5.629], [-7.985, 9.998, 5.679], [0.0, 1.99, 5.635], [-4.018, 6.011, 5.652], [-8.012, 6.007, 5.686], [-2.007, 1.987, 7.005], [-2.008, 6.104, 7.034], [-10.011, 9.904, 7.055], [-6.004, 6.022, 7.153], [-5.994, 9.997, 7.214], [-1.998, 4.017, 8.371], [1.953, 3.974, 8.418], [-2.104, 8.021, 8.496], [-9.949, 8.021, 8.56], [-6.075, 7.972, 8.598], [-4.059, 4.015, 9.619], [-0.006, 0.002, 9.691], [-0.042, 4.025, 9.769], [-5.393, 7.932, 10.924], [-0.024, 6.086, 11.183], [-0.252, 1.998, 11.22], [-3.756, 5.933, 11.223], [-8.062, 5.963, 11.23], [-7.97, 10.133, 11.3], [-6.006, 9.799, 13.381], [-3.88, 7.671, 13.401], [-1.614, 5.454, 13.412], [3.786, 4.036, 13.434], [-2.409, 2.234, 13.438], [-4.658, 4.521, 13.453], [-9.11, 8.981, 13.477], [-6.899, 6.724, 13.496], [0.632, 3.15, 13.53], [-2.042, 7.189, 14.362], [-10.46, 7.603, 14.373], [-2.891, 4.038, 14.366], [0.202, 4.961, 14.415], [-7.361, 8.506, 14.424], [2.434, 2.727, 14.437], [-5.114, 6.276, 14.439], [-0.658, 1.833, 14.497], [-4.25, 9.404, 14.498], [-3.372, 5.835, 15.789], [-0.244, 6.707, 15.791], [-8.706, 7.141, 15.798], [-7.802, 10.266, 15.801], [-6.486, 4.931, 15.793], [-5.572, 8.066, 15.803], [-1.137, 3.613, 15.802], [1.998, 4.502, 15.808], [1.084, 1.373, 15.816], [-6.032, 9.83, 16.953], [-6.919, 6.712, 16.95], [3.762, 4.043, 16.954], [-9.138, 8.938, 16.95], [-2.475, 2.275, 16.945], [0.645, 3.159, 16.955], [-4.688, 4.488, 16.935], [-1.58, 5.389, 16.934], [-3.801, 7.597, 16.948], [2.415, 2.706, 18.199], [-10.478, 7.6, 18.203], [0.198, 4.928, 18.2], [-0.692, 1.827, 18.207], [-2.026, 7.153, 18.192], [-2.923, 4.042, 18.194], [-4.247, 9.38, 18.208], [-5.148, 6.261, 18.194], [-7.371, 8.48, 18.199], [-7.816, 10.262, 19.419], [-8.702, 7.149, 19.418], [1.97, 4.484, 19.419], [1.079, 1.37, 19.422], [-0.253, 6.706, 19.414], [-1.143, 3.594, 19.417], [-6.478, 4.925, 19.414], [-3.366, 5.813, 19.413], [-5.589, 8.037, 19.414], [0.638, 3.142, 20.637], [3.738, 4.03, 20.627], [-1.589, 5.367, 20.629], [-2.478, 2.259, 20.633], [-3.815, 7.582, 20.623], [-4.706, 4.48, 20.626], [-6.04, 9.813, 20.628], [-6.922, 6.705, 20.633], [-9.15, 8.931, 20.633], [2.406, 2.696, 21.886], [-10.487, 7.58, 21.883], [0.18, 4.916, 21.895], [-0.711, 1.81, 21.892], [-2.035, 7.138, 21.879], [-2.925, 4.022, 21.888], [-4.27, 9.365, 21.885], [-5.154, 6.255, 21.88], [-7.378, 8.47, 21.889]]}, "structure_relaxed_in_r2scan": {"lattice_angstrom": [[4.002, 4.002, 0.0], [-12.007, 8.005, 0.0], [-0.506, 1.445, 38.923]], "species": ["Ti", "Ti", "Ti", "Ti", "Ti", "Ti", "Ti", "Ti", "Ti", "C", "C", "C", "C", "C", "C", "C", "C", "C", "Ti", "Ti", "Ti", "Ti", "Ti", "Ti", "Ti", "Ti", "Ti", "Te", "Te", "Te", "Te", "Te", "Be", "Be", "Be", "Be", "Be", "Te", "Te", "Te", "Te", "Te", "Be", "Be", "Be", "Be", "Be", "Te", "Te", "Te", "Te", "Te", "Be", "Be", "Be", "Be", "Be", "Te", "Te", "Te", "Te", "Te", "Be", "Be", "Be", "Be", "Be", "Te", "Te", "Te", "Te", "Te", "Be", "Be", "Be", "Be", "Be", "Te", "Te", "Te", "Te", "Te", "Be", "Be", "Be", "Be", "Be", "Te", "Te", "Te", "Te", "Te", "Be", "Be", "Be", "Be", "Be", "Te", "Te", "Te", "Te", "Te", "Be", "Be", "Be", "Be", "Te", "Te", "Te", "Te", "Te", "Ti", "Ti", "Ti", "Ti", "Ti", "Ti", "Ti", "Ti", "Ti", "C", "C", "C", "C", "C", "C", "C", "C", "C", "Ti", "Ti", "Ti", "Ti", "Ti", "Ti", "Ti", "Ti", "Ti", "C", "C", "C", "C", "C", "C", "C", "C", "C", "Ti", "Ti", "Ti", "Ti", "Ti", "Ti", "Ti", "Ti", "Ti", "C", "C", "C", "C", "C", "C", "C", "C", "C", "Ti", "Ti", "Ti", "Ti", "Ti", "Ti", "Ti", "Ti", "Ti", "C", "C", "C", "C", "C", "C", "C", "C", "C"], "cartesian_positions_angstrom": [[-2.875, 4.365, -15.983], [-7.318, 8.828, -15.985], [0.242, 5.262, -15.976], [-5.082, 6.586, -15.977], [-1.998, 7.466, -15.973], [-8.207, 5.696, -15.968], [2.468, 3.031, -15.966], [-10.447, 7.906, -15.967], [-0.636, 2.136, -15.958], [-7.78, 10.558, -14.647], [-3.342, 6.122, -14.636], [-4.213, 3.006, -14.619], [-8.661, 7.462, -14.582], [1.118, 1.687, -14.578], [-6.428, 5.244, -14.56], [-1.094, 3.931, -14.521], [-5.544, 8.372, -14.498], [2.032, 4.81, -14.505], [-9.101, 9.258, -13.683], [-4.622, 4.783, -13.674], [-1.586, 5.74, -13.64], [-6.908, 7.014, -13.655], [-2.457, 2.586, -13.625], [-6.013, 10.168, -13.603], [0.658, 3.487, -13.599], [-0.159, 0.312, -13.592], [-3.757, 7.913, -13.589], [-7.986, 5.899, -11.362], [0.076, 5.835, -11.353], [-7.99, 10.183, -11.352], [-0.014, 1.981, -11.312], [-3.99, 6.063, -11.324], [-1.984, 5.99, -9.937], [-5.989, 10.02, -9.936], [2.004, 2.017, -9.89], [-5.974, 6.016, -9.889], [-1.972, 2.002, -9.869], [-1.975, 7.996, -8.526], [-9.976, 8.008, -8.516], [-2.002, 4.01, -8.503], [-6.014, 8.023, -8.518], [2.011, 4.002, -8.478], [-3.994, 8.005, -7.097], [-11.986, 8.002, -7.075], [-3.999, 4.006, -7.072], [-7.995, 8.009, -7.069], [-0.0, 4.004, -7.067], [0.004, 2.0, -5.67], [-7.999, 6.0, -5.678], [-7.999, 10.007, -5.667], [0.001, 6.006, -5.669], [-4.003, 6.01, -5.676], [-6.004, 10.006, -4.245], [-2.001, 6.004, -4.245], [-6.004, 6.004, -4.245], [2.001, 2.001, -4.245], [-2.001, 2.001, -4.245], [-10.006, 8.005, -2.83], [-2.001, 8.005, -2.83], [-6.004, 8.005, -2.83], [2.001, 4.002, -2.83], [-2.001, 4.002, -2.83], [-4.002, 8.005, -1.415], [0.0, 4.002, -1.415], [-4.002, 4.002, -1.415], [-8.005, 8.005, -1.415], [4.002, 4.002, -1.415], [-8.005, 6.004, 0.0], [0.0, 6.004, 0.0], [-4.002, 6.004, 0.0], [-8.005, 10.006, 0.0], [0.0, 2.001, 0.0], [-2.001, 6.004, 1.415], [2.001, 2.001, 1.415], [-2.001, 2.001, 1.415], [-6.004, 6.004, 1.415], [-6.004, 10.006, 1.415], [-2.001, 8.005, 2.83], [2.001, 4.002, 2.83], [-2.001, 4.002, 2.83], [-6.004, 8.005, 2.83], [-10.006, 8.005, 2.83], [0.0, 4.002, 4.245], [-8.005, 8.005, 4.245], [4.002, 4.002, 4.245], [-4.002, 4.002, 4.245], [-4.002, 8.005, 4.245], [-0.002, 6.004, 5.629], [-7.98, 9.992, 5.679], [0.002, 1.992, 5.631], [-4.019, 6.012, 5.655], [-8.012, 6.008, 5.694], [-2.002, 1.978, 7.009], [-2.002, 6.096, 7.033], [-10.011, 9.901, 7.048], [-6.001, 6.021, 7.166], [-5.991, 9.989, 7.224], [-1.991, 4.006, 8.384], [1.955, 3.963, 8.426], [-2.085, 8.011, 8.498], [-9.965, 8.025, 8.558], [-6.06, 7.967, 8.639], [-4.042, 3.999, 9.639], [-0.015, -0.012, 9.707], [-0.032, 4.011, 9.774], [-5.511, 7.928, 11.029], [-0.018, 6.06, 11.196], [-0.226, 1.979, 11.248], [-3.76, 5.904, 11.255], [-8.002, 5.911, 11.248], [-7.931, 10.123, 11.321], [-6.004, 9.789, 13.407], [-3.895, 7.687, 13.401], [-1.596, 5.444, 13.427], [3.76, 4.046, 13.454], [-2.41, 2.222, 13.451], [-4.666, 4.538, 13.453], [-9.119, 8.98, 13.472], [-6.894, 6.74, 13.506], [0.636, 3.163, 13.524], [-2.044, 7.174, 14.343], [-10.474, 7.604, 14.366], [-2.917, 4.043, 14.354], [0.211, 4.969, 14.432], [-7.378, 8.517, 14.432], [2.435, 2.716, 14.44], [-5.12, 6.286, 14.452], [-0.644, 1.855, 14.504], [-4.244, 9.412, 14.501], [-3.37, 5.848, 15.806], [-0.242, 6.718, 15.805], [-8.702, 7.149, 15.824], [-7.799, 10.274, 15.822], [-6.488, 4.946, 15.81], [-5.573, 8.065, 15.828], [-1.126, 3.609, 15.818], [1.989, 4.507, 15.822], [1.079, 1.379, 15.829], [-6.035, 9.834, 16.936], [-6.92, 6.718, 16.942], [3.757, 4.046, 16.936], [-9.142, 8.941, 16.939], [-2.476, 2.279, 16.932], [0.642, 3.166, 16.95], [-4.692, 4.493, 16.92], [-1.582, 5.391, 16.914], [-3.802, 7.599, 16.933], [2.414, 2.712, 18.195], [-10.483, 7.6, 18.202], [0.196, 4.933, 18.195], [-0.698, 1.827, 18.203], [-2.031, 7.156, 18.189], [-2.924, 4.045, 18.192], [-4.255, 9.377, 18.202], [-5.146, 6.266, 18.189], [-7.37, 8.488, 18.199], [-7.816, 10.268, 19.388], [-8.706, 7.153, 19.392], [1.97, 4.49, 19.389], [1.074, 1.37, 19.392], [-0.255, 6.709, 19.384], [-1.147, 3.6, 19.387], [-6.482, 4.926, 19.385], [-3.366, 5.816, 19.381], [-5.589, 8.045, 19.385], [0.635, 3.147, 20.585], [3.741, 4.04, 20.571], [-1.588, 5.37, 20.572], [-2.48, 2.263, 20.578], [-3.816, 7.59, 20.568], [-4.707, 4.483, 20.57], [-6.036, 9.82, 20.574], [-6.927, 6.702, 20.578], [-9.155, 8.93, 20.579], [2.403, 2.698, 21.829], [-10.487, 7.584, 21.838], [0.18, 4.921, 21.848], [-0.714, 1.818, 21.841], [-2.037, 7.138, 21.83], [-2.928, 4.027, 21.843], [-4.27, 9.37, 21.838], [-5.157, 6.257, 21.825], [-7.378, 8.477, 21.844]]}}], "notes_on_the_results": {"notes": ["in cells 1 and 2 the two interfaces together are rich in the semiconductor's anions, as the search could choose among a face's endings and add atoms; a real contact with fewer to draw on could have another barrier", "the search could add or remove atoms at the chemical potentials given, as if from a reservoir, and the interface energy includes what that gained; had the two crystals been their only source, with pure elements left over, the same cells would give 1.96 J/m², or less if those elements reacted in turn"]}, "run_times": ["structure search with the learned potential PET-MAD, 6 runs (102 to 236 atoms): 491 to 1,696 s each on 16 vCPUs (AMD EPYC).", "r²SCAN relaxation in our DFT code, 2 runs (183 to 236 atoms): 411 to 415 s each on 16 vCPUs (AMD EPYC, Intel Xeon).", "r²SCAN single point in our DFT code (236 atoms): 978 s on 60 vCPUs (AMD EPYC).", "r²SCAN single point in our DFT code (183 atoms): 244 s on 16 vCPUs (AMD EPYC)."]}